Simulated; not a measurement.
{"formula": "Y6BiAs2Se3", "space_group": "C2/m", "property": "electric field gradients and quadrupole couplings", "method": {"name": "r²SCAN+rVV10", "program": "dft", "known_error": "In our tests on 74 crystals, 83 quadrupole couplings of various elements lay typically 10% from the measured ones, and within 25% four times in five, though small ones can be far off."}, "notes": ["The gradients are for atoms at rest. Vzz is the tensor's principal value of largest size. A coupling is the size of eQVzz/h, for the isotope's tabulated quadrupole moment Q (Stone, IAEA, INDC(NDS)-0833, 2021, and for Bi arXiv:2503.19488). A site's number counts its element's sites in the structure's order. The gradients are calculated with harder PAW data than usual, which can change the gradients at elements other than Bi by about a tenth.", "Spin–orbit coupling is left out, which can move the gradients at and beside Bi. In our tests it moved some heavy elements' by next to nothing, and Bi's in Bi₂Se₃ by over half."], "caution": "Some of these results are doubtful; see the notes after them.", "values": {"sites": {"Y1": {"Vzz_1e21_V_per_m2": 0.61, "asymmetry": 0.24}, "Y2": {"Vzz_1e21_V_per_m2": -1.13, "asymmetry": 0.51}, "Y3": {"Vzz_1e21_V_per_m2": 1.35, "asymmetry": 0.09}, "Bi": {"Vzz_1e21_V_per_m2": 3.28, "asymmetry": 0.03, "Vzz_axis": "at 65° to its shortest bond (to Y)", "isotope": "209Bi", "quadrupole_coupling_size_MHz": 33.5, "highest_NQR_line_MHz": 5.58}, "As": {"Vzz_1e21_V_per_m2": 1.44, "asymmetry": 0.46, "isotope": "75As", "quadrupole_coupling_size_MHz": 10.8, "highest_NQR_line_MHz": 5.59}, "Se1": {"Vzz_1e21_V_per_m2": -3.41, "asymmetry": 0.96}, "Se2": {"Vzz_1e21_V_per_m2": -2.81, "asymmetry": 0.21}}}, "structure": {"cell": {"a": 18.046, "b": 4.139, "c": 8.306, "beta": 102.85}, "sites": [["Y", "4i", 0.1708, 0, 0.5775], ["Y", "4i", 0.1729, 0, 0.1], ["Y", "4i", 0.4946, 0, 0.7334], ["Bi", "2a", 0, 0, 0], ["As", "4i", 0.3324, 0, 0.6644], ["Se", "2c", 0, 0, 0.5], ["Se", "4i", 0.3363, 0, 0.1664]], "relaxed_in": "r²SCAN+rVV10", "starting_structure": "a calculated one from the Alexandria database"}, "ground_state": {"method": "r²SCAN+rVV10", "program": "dft", "energy_above_hull_meV_per_atom": 30, "magnetic_order": "none"}, "notes_on_the_results": {"notes": ["At Bi, a coarser mesh of k-points changes the gradient by 9%.", "By Löwdin's projections, Bi's p orbital along the axis of Vzz holds 1.33 electrons, and the two across it 1.31 each on average. These counts move charge from anions to cations, so they compare only between sites with like neighbours, and to about 0.03 electron. In our tests an imbalance of under 0.2 electron followed the gradient poorly.", "At Y1, Y2, Y3, As, Se1 and Se2, a coarser mesh of k-points may change the gradient by up to a quarter, or by 0.04 × 10²¹ V/m² where it is small.", "Where the asymmetry is near 1, Vzz's sign and axis say little."]}, "run_times": {"this_property": ["r²SCAN+rVV10 single point with electric field gradients, 2 runs (12 atoms, 800 eV cutoff): 44 s (288 k-points) and 74 s (648 k-points) on 16 vCPUs (AMD EPYC).", "r²SCAN+rVV10 single point (12 atoms, 288 k-points): 25 s on 16 vCPUs (AMD EPYC).", "Together these used 38 vCPU-minutes."]}}